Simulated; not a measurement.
{"formula": "CsMnFeCl6", "space_group": "P312", "property": "magnetocrystalline anisotropy and orbital moments", "method": {"name": "r²SCAN with spin–orbit coupling, in the projected form, by second variation, without the spins' canting", "program": "dft", "known_error": "On insulators with first-row d³ or high-spin d⁵ ions in our tests, it missed the measured anisotropy by up to 0.35 meV per magnetic atom. On eight of those in the DFT code, second variation missed by up to 0.13 meV, which was half of that crystal's measured value, and gave the wrong sign for one with a tiny anisotropy. r²SCAN has no unique form for spins that can tilt. On 60 random magnets with small cells, in the DFT code but with older PAW data and coarser k-meshes, the spin–orbit part in its multicollinear form, which we trust less, differed from the projected form's by a median of 21%, and had the other sign for 6."}, "notes": ["The anisotropy is for 0 K, and includes the dipolar energy. We haven't tested the orbital moments against measurements.", "The remaining notes are on the crystal's structure and ground state.", "In our tests on five chlorides and bromides, the gap in r²SCAN with a U was up to 1.5 eV too narrow.", "r²SCAN+U+rVV10 can choose the wrong magnetic order, or give one to a crystal that really has none."], "values": {"anisotropy_constant_MJ_per_m3": 0.041, "anisotropy_energy_meV_per_magnetic_atom": 0.035, "easy_axis": "c", "direction_is_clear_of_the_known_error": false, "orbital_moments_μB": {"spins along c": {"Mn": 0.004, "Fe": 0.032, "Cl": 0.002}, "spins along [110]": {"Mn": 0.003, "Fe": 0.034, "Cl": 0.002}}}, "structure": {"cell": {"a": 6.401, "c": 7.726}, "sites": [["Cs", "1a", 0, 0, 0], ["Mn", "1d", "1/3", "2/3", 0.5], ["Fe", "1f", "2/3", "1/3", 0.5], ["Cl", "6l", 0.3767, 0.015, 0.3196]], "relaxed_in": "r²SCAN+U+rVV10 (U = 1.7 eV on Mn and 2.5 eV on Fe)", "starting_structure": "a calculated one from the Alexandria database"}, "ground_state": {"method": "r²SCAN+U+rVV10", "program": "dft", "energy_above_hull_meV_per_atom": 43, "magnetic_order": "ferrimagnetic", "kind_of_order_is_decided_in_this_method": false}, "notes_on_the_results": {"notes": ["In the calculated order, spins are opposed in all of the Fe–Mn pairs at 3.70 Å. The real crystal's pattern can be another.", "Spin–orbit coupling is added to the collinear state by second variation. In r²SCAN the spin moments within atomic spheres are Mn 4.41, Fe −3.98, Cl −0.08 μB. This calculation leaves out the U, so its moments and gap differ from the ground state's. The magnetic atoms are taken to be those of Mn and Fe. Without spin–orbit coupling, and on a rough k-mesh, the gap is about 0.7 eV.", "The easiest direction comes out as c. Spins along [110] cost 0.0349 meV per magnetic atom more, and along [1 −1 0], the hardest, 0.0349. The barrier between the first two is K = 0.041 MJ/m³, to within about 0.002 from the k-points and their smearing. K is less than semilocal functionals usually miss by in an insulator, so which direction is easier isn't settled.", "In meV per magnetic atom, the energy along [110] less that along c is made of +0.0010 from spin–orbit coupling in second variation and +0.0340 from the dipolar fields between the atoms (without a sample's shape). Half the change in each element's spin–orbit energy is Cs −0.0020, Mn +0.0008, Fe −0.0046, Cl +0.0070. That splits what two elements cause together equally between them, and would add up to the first part if second order were exact.", "Orbital moments are means over a site's atoms, projected on orthogonalised (Löwdin) atomic orbitals, in second variation, and positive where parallel to the atom's spin.", "The dipolar part is summed over the spin density of the run without spin–orbit coupling. It leaves out each atom's field on itself, taking an atom to be all the points that lie nearest to it. With touching spheres as the atoms, it would be +0.0343 meV per magnetic atom, in place of +0.0340.", "In its projected form, r²SCAN sees the spin density only along the direction that is being tested, so a tilt of the spins away from that direction has no exchange field. Symmetry lets the spins cant when they lie along some of these directions. The projected form leaves out the energy of that canting, which can exceed the whole anisotropy, and reverse its sign. Second variation in the multicollinear form, which includes canting but can also give an ion a false anisotropy, above all one of spin ½, would make the whole energy along [110] less that along c +0.041 meV per magnetic atom, in place of +0.035.", "The finest k-mesh has 504 points, with a smearing of 0.05 eV. The directions are compared by their free energies at that smearing. The PAW data and the cutoff, of 561 eV, are the defaults of the DFT code.", "The remaining notes are on the crystal's structure and ground state.", "The crystal's relaxation began in space group C2 with 9 atoms in the primitive cell, and ended within 0.03 Å of the higher symmetry of space group P312."]}, "run_times": {"this_property": ["r²SCAN single point, 2 runs (9 atoms, spin-polarised): 59 s (32 k-points) and 77 s (63 k-points) on 4 vCPUs (Intel Xeon).", "NumPy and SciPy, dipolar sum over the spin density: 22 s on 4 vCPUs (Intel Xeon).", "r²SCAN single point with force-theorem magnetic anisotropy, continued from the converged state, 2 runs (9 atoms, 63 k-points, 504-point k-mesh for the non-self-consistent bands, spin-polarised): 11 min each on 4 vCPUs (Intel Xeon).", "Together these used 1.7 vCPU-hours."]}}